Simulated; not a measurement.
{"formula": "C5H4ClGeNOS", "space_group": "P2_1/c", "property": "spin–orbit splittings at the band edges", "method": {"name": "r²SCAN with spin–orbit coupling", "program": "dft", "known_error": "In our tests on 11 semiconductors with no atom heavier than tellurium, r²SCAN's split-off energies were typically 5% under the measured ones (in Carrier and Wei, arXiv:cond-mat/0403409), while its gaps are usually too narrow, and its spin splittings have had only one test against measurement (Sakano et al., arXiv:1205.3005)."}, "notes": ["The bands, and so the gap, were made self-consistent with spin–orbit coupling, with no atom moved.", "The crystal has an inversion, which with time reversal keeps every level twofold, so no band's spins are split.", "Coordinates of k are in the reciprocal axes of the conventional cell.", "The remaining notes are on the crystal's structure and ground state.", "In a crystal of molecules, the gap in r²SCAN+rVV10 was typically 35 to 45% narrower than by G₀W₀ in our tests."], "values": {"r²SCAN_gap_without_the_coupling_eV": 2.98, "r²SCAN_gap_with_the_coupling_eV": 2.98, "valence_top_at": "near k = (0.5, 0.33, 0)", "conduction_bottom_at": "Γ", "valence_spin_splitting_meV": 0, "valence_spin_splitting_coefficient_α_eV_Å": 0, "conduction_spin_splitting_meV": 0, "conduction_spin_splitting_coefficient_α_eV_Å": 0}, "structure": {"cell": {"a": 6.45, "b": 12.908, "c": 9.099, "beta": 101.99}, "sites": [["N", "4e", 0.1855, 0.0316, 0.3228], ["H", "4e", 0.0976, 0.1045, 0.5009], ["H", "4e", 0.2938, 0.6803, 0.0963], ["H", "4e", 0.3729, 0.5577, 0.309], ["H", "4e", 0.4412, 0.2038, 0.5681], ["Ge", "4e", 0.0661, 0.1246, 0.8537], ["C", "4e", 0.2238, 0.098, 0.4399], ["C", "4e", 0.3261, 0.013, 0.2332], ["C", "4e", 0.4118, 0.1514, 0.4732], ["C", "4e", 0.4414, 0.6377, 0.1181], ["C", "4e", 0.4848, 0.5694, 0.2372], ["O", "4e", 0.0066, 0.014, 0.7068], ["S", "4e", 0.2645, 0.5771, 0.5915], ["Cl", "4e", 0.0628, 0.7461, 0.3273]], "relaxed_in": "r²SCAN+rVV10", "starting_structure": "a measured one from the Crystallography Open Database"}, "ground_state": {"method": "r²SCAN+rVV10", "program": "dft", "energy_above_hull_meV_per_atom": 391, "magnetic_order": "none"}, "notes_on_the_results": {"notes": ["Without the coupling, neither edge is a threefold level that lies clear of the other bands, so no split-off energy is given."]}, "run_times": {"this_property": ["r²SCAN single point, 2 runs (56 atoms): 6 s (12 k-points) and 19 s (48 k-points) on 16 vCPUs (Intel Xeon).", "r²SCAN single point with band energies, 3 runs (56 atoms, 12 k-points): from 16 s (bands at 29 k-points) to 52 s (bands at 64 k-points) on 16 vCPUs (Intel Xeon), summing to 1.7 min.", "r²SCAN+SOC single point with band energies (56 atoms, 12 k-points, with a search for the band edges over many further k-points): 50 s on 16 vCPUs (Intel Xeon).", "Together these used 48 vCPU-minutes."]}}